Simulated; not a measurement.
{"title": "HCl breaking the Si–N back bond of (*N)₂SiF₂, on β-Si₃N₄(10-10) with 4.5 NH₂ and 4.5 NH per nm² (after 1 HF)", "sort": "cleavage of a back bond", "process": "chemical etching, by neutral molecules or atoms in a vacuum, with no ions, light or solvent", "equation": "(*N)₂SiF₂ + HCl(g) → (*N)SiClF₂ + *NH", "notation": "A star marks an atom that is bound to the rest of the solid, a dot a dangling bond, and (g) one molecule or atom in the gas.", "surface": "β-Si₃N₄(10-10) with 4.5 NH₂ and 4.5 NH per nm². On the reacting Si atom, F took the place of NH₂. The surface had already been through (*N)₃SiF + HF(g) → (*N)₂SiF₂ + *NH. Each earlier step gave the lowest such product that a search found, whatever its barrier.", "molecules": ["HCl, hydrogen chloride"], "series": [{"series": "A molecule breaks one of a surface atom's bonds (the proton's relay: none; the surface: β-Si₃N₄(10-10) with 4.5 NH₂ and 4.5 NH per nm²; the site: 1; the bond: to *N (a back bond); the atom's end groups: F₂; the atom's bonds to the solid: 2; the earlier steps: 1 × HF)", "what_changes": "the etchant", "here": "HCl"}, {"series": "A molecule breaks one of a surface atom's bonds (the etchant: HCl; the proton's relay: none; the atom's end groups: F₂; the atom's bonds to the solid: 2; the earlier steps: 1 × HF; the kind of bond: one to the solid)", "what_changes": "the surface and its site, and where an atom has unlike bonds the one that breaks", "here": "β-Si₃N₄(10-10) with 4.5 NH₂ and 4.5 NH per nm²; site 1; (*N)₂SiF₂; bond to *N (a back bond)"}, {"series": "A molecule breaks one of a surface atom's bonds (the etchant: HCl; the proton's relay: none; the surface: β-Si₃N₄(10-10) with 4.5 NH₂ and 4.5 NH per nm²; the site: 1; the atom's end groups at first: F; the kind of bond: one to the solid; the earlier steps' gas: HF)", "what_changes": "the number of earlier steps on that atom", "here": "1, (*N)₂SiF₂, bond to *N (a back bond)"}], "method": {"slab": "The slab was cut from the bulk crystal, with six planes of Si. Its lowest layers are held at the bulk's places, and their cut bonds are capped with H. Its top was annealed with the learned potential PET-MAD-S 1.6, and r²SCAN+rVV10 then chose among several forms. For this record DFT relaxed all but the 48 held atoms of the slab's 120 (Si₃₆N₅₃H₂₉F₂), in a periodic cell of 11.56 by 11.56 Å at 98° (1.32 nm²) that is 25 Å high. The cell's sides and the held atoms' places were set beforehand, with our DFT code, another plane-wave PAW code.", "dft": "Plane-wave PAW DFT in VASP 6.6.1, with a cutoff of 500 eV, the Γ point alone, Gaussian smearing of 0.01 eV and a dipole correction. Each gas is one molecule in a box, at the same cutoff. The PAW datasets are VASP's Cl_h, F_GW_new, H_GW, N_GW_new and Si, whose projectors are applied in real space on slabs. Structures were converged on r²SCAN+rVV10's own forces, to 0.03 eV/Å unless a doubt says otherwise, by our optimiser, in which a learned potential only chooses the next point. Each energy is then a single point from a fresh start, with its total moment held at a whole number. Where a closed shell on a slab had orbitals that polarise easily, or a narrow gap, a start with opposed moments was tried too, and a triplet if that won, if the gap was narrow or, in r²SCAN+rVV10, if one atom had filled and empty levels close together. A molecule with a small gap was tried at other total moments. Other methods began from r²SCAN+rVV10's moments, and on a slab kept an open shell's total. The lowest state is given, and that search can miss a lower one. The values in HSE06-D3(BJ), rev-vdW-DF2 and RPBE are such single points on r²SCAN+rVV10's structures, and not those methods' own minima or saddles. RPBE has no dispersion term, so can put a state that dispersion binds, as it does a large adsorbed molecule, far too high. Short launches in RPBE start each run, seed its spins, and print the charges of r²SCAN+rVV10's orbitals, which they then hold still. Their energies and forces, of which VASP can warn, aren't used. HSE06's exact exchange is on VASP's coarser grid (PRECFOCK = Fast), which by an estimate puts about 1% of such cases off by 0.02 to 0.05 eV, or over 10% of a small value.", "search": "Paths were searched with the potential PET-MAD (PET-MAD-S 1.6, learned from r²SCAN without spin), with D3(BJ) added. From 2 choices of reacting atoms it relaxed 152 poses with the bonds half made, tried to climb from 5 of them to saddles, and drove the bonds from 16 other starts, and found 8 paths, repeats included. 2 of the lowest paths were then tried in DFT. The record gives one that runs downhill from the gas if there is one, and otherwise the lowest, preferring those without side reactions. Each saddle has a negative curvature in DFT, and was followed down on both sides. A lower path, or another reaction altogether, may exist. Any barrier between the gas and the path's start wasn't searched for in DFT. Beside those counts, a second search from 22 new starts, with another learned potential, offered DFT one further path. The lowest product was also sought by a second search, from new starts. Adsorbed forms were then sought again, by 228 relaxations on PET-MAD, this time also keeping those in which a proton passes to a base. Some began on the nearby NH₂ groups, which was only tried for hydrogen halides. DFT relaxed 4 of the new forms, which gave the adsorbed complex.", "clusters": "A value “on a cluster” is the slab's in HSE06-D3(BJ), plus the named method's less HSE06-D3(BJ)'s on H14ClF2N5Si4, which is cut from each structure around the reacting atoms, with H on its 11 cut bonds. A gas is its own cluster. Those runs are PySCF's, all-electron and scalar-relativistic (X2C), with density fitting and no counterpoise correction. The functionals are in x2c-TZVPPall with added diffuse functions, and the VV10 and rVV10 terms are evaluated on densities that were converged without them. Whatever the cluster leaves out, such as most of a molecule's binding by dispersion, stays the hybrid's. As a test of the cut, the change from r²SCAN+rVV10 to HSE06-D3(BJ) in the reaction energy differs by 0.06 eV between cluster and slab, or 14% of that value. In six steps of deposition, ωB97M-V's values on a cluster lay a mean 0.07 eV (6%) from its values on the whole slab in our DFT code, mostly binding more, and 0.19 eV (25%) for one adsorption.", "zero_point_terms": "They are harmonic, from the vibrations of 9 atoms at and around the reacting bonds, with all the others held. DFT's are from central differences of 0.03 Å, which soften the turning of an X–H, so that a free H₂'s or HF's reads up to about 200i cm⁻¹. "}, "known_errors": ["Where 17 saddles from the same search were set against experiments, mostly for small molecules on silicon and metals, r²SCAN+rVV10's energy from the gas was off by 0.38 eV on average (70% of their mean size), and too low in 16. Against seven measured activation energies of eliminations from silanes, halodisilanes and germanes in the gas, r²SCAN+rVV10 with zero-point terms was off by 0.18 eV on average (8%), and missed our mark on the changes between like reactions (0.28 eV off, or about 100% of their mean size). On those molecules ωB97M-V (7%) and CCSD(T) (5%) met our marks. The highest step of one atom's removal didn't predict the measured activation energies of eight whole etches of Si and SiO₂, and missed our mark. Three of those, all by halogens or their atoms, had a stage for which no path to a stable product was found, and the other five were off by 0.8 eV on average (about 80%). These checks, and any counts of repeated searches, are from calculations in our DFT code, another code. The quickest 26 of 28 steps that were searched afresh in both codes had the same sort of outcome, though in one a search found only a part of the path. Their r²SCAN+rVV10 barriers and other energies differed by a mean 0.018 eV (under 2%), and by at most 0.05 eV but for two reaction energies (0.13 and 0.28 eV), whose searches probably found different products. The other 2 weren't compared.", "In a random 44 steps with a whole barrier, a harder search from another seed moved that by a mean 0.04 eV (3%), and lowered no highest saddle by over 0.05 eV, but in two it found only a barrier 0.3 or 0.5 eV (5 or 48%) higher. Of eight with a partial or stray path, it lowered one by 1.05 eV (75% of those barriers' mean). Of 11 with no barrier, it gave a saddle in one. ", "Energies are electronic ones, extrapolated to no smearing, with no zero-point, thermal or entropy terms and no spin–orbit coupling. They hold for this slab and coverage, and the slab's size wasn't varied for this case.", "A lower adsorbed form may still lie nearby. ", "A surface that earlier steps prepared may not be in its lowest form. "], "doubts": ["Some of these results are doubtful; see the notes after them."], "reacting_bonds": {"mechanism_searched": "The reacting Si atom gains Cl, and the N atom from which it parts gains H.", "site_and_mechanism": "directly", "bonds_to_form": ["Si79–Cl121", "N67–H122"], "bonds_to_break": ["Cl121–H122", "Si79–N67"]}, "outcome": "One saddle was found on the path.", "values": [{"quantity": "barrier, for a later part of the step", "definition": "The energy of the saddle less that of the adsorbed complex. The path itself starts 1.33 eV above the latter, and no barrier between those two was calculated.", "eV": {"r²SCAN+rVV10": 2.37, "HSE06-D3(BJ)": 2.45, "rev-vdW-DF2": 2.21, "RPBE": 2.15, "ωB97M-V on a cluster": 2.41}, "agreement": "The slab's 3 methods with dispersion span 0.24 eV, or 10% of r²SCAN+rVV10's value.", "zero_point_term_to_add_eV": {"r²SCAN+rVV10": -0.03}}, {"quantity": "saddle's energy from the gas, for a later part of the step", "definition": "The energy of the saddle less that of the reactants apart. It's negative where the saddle lies below the gas's level.", "eV": {"r²SCAN+rVV10": 1.11, "HSE06-D3(BJ)": 1.16, "rev-vdW-DF2": 1.0, "RPBE": 1.46, "ωB97M-V on a cluster": 1.21}, "agreement": "The slab's 3 methods with dispersion agree on the sign, and span 0.16 eV, or 14% of r²SCAN+rVV10's value. RPBE, without dispersion, has the same sign as r²SCAN+rVV10.", "zero_point_term_to_add_eV": {"r²SCAN+rVV10": 0.13}}, {"quantity": "reverse barrier, for a part of the step", "definition": "The energy of the saddle less that of the path's end.", "eV": {"r²SCAN+rVV10": 1.55, "HSE06-D3(BJ)": 1.67, "rev-vdW-DF2": 1.37, "RPBE": 1.43, "ωB97M-V on a cluster": 1.64}, "agreement": "The slab's 3 methods with dispersion span 0.30 eV, or 19% of r²SCAN+rVV10's value.", "zero_point_term_to_add_eV": {"r²SCAN+rVV10": -0.01}}, {"quantity": "adsorption energy", "definition": "The energy of the adsorbed complex less that of the reactants apart. It's negative where the gas binds, and includes a proton's move to a base. Only places near the reacting sites were searched.", "eV": {"r²SCAN+rVV10": -1.26, "HSE06-D3(BJ)": -1.29, "rev-vdW-DF2": -1.21, "RPBE": -0.69, "ωB97M-V on a cluster": -1.19}, "agreement": "The slab's 3 methods with dispersion agree on the sign, and span 0.08 eV, or 6% of r²SCAN+rVV10's value. RPBE, without dispersion, has the same sign as r²SCAN+rVV10.", "zero_point_term_to_add_eV": {"r²SCAN+rVV10": 0.17}}, {"quantity": "reaction energy", "definition": "The energy of the path's end less that of the reactants apart. It's negative where the step releases energy. The product is the minimum in which this path ends, and may not be the lowest.", "eV": {"r²SCAN+rVV10": -0.43, "HSE06-D3(BJ)": -0.51, "rev-vdW-DF2": -0.37, "RPBE": 0.02, "ωB97M-V on a cluster": -0.42}, "agreement": "The slab's 3 methods with dispersion agree on the sign, and span 0.14 eV, or 33% of r²SCAN+rVV10's value.", "zero_point_term_to_add_eV": {"r²SCAN+rVV10": 0.14}}, {"quantity": "reaction energy to the lowest product found", "definition": "The same equation's energy, to the lowest product of a separate search over sites and conformers, which a learned potential proposed and DFT relaxed. No path to that product was calculated. This case's series take this value. Its route or site: directly. In it N69 is bonded to H122, Si81 and Si51; Si79 is bonded to F118, F119, N67, N103 and Cl121; Cl121 is bonded to Si79; H122 is bonded to N69. The lowest product also has Si79–N103 formed, which its energy includes.", "eV": {"r²SCAN+rVV10": -0.67, "HSE06-D3(BJ)": -0.72, "rev-vdW-DF2": -0.56, "RPBE": -0.16}, "agreement": "The slab's 3 methods with dispersion agree on the sign, and span 0.16 eV, or 24% of r²SCAN+rVV10's value. RPBE, without dispersion, has the same sign as r²SCAN+rVV10."}], "rate_constants": {"about": "log₁₀ of rates in s⁻¹ over one saddle at one site, by harmonic transition-state theory. Each takes its method's energies, and r²SCAN+rVV10's quantum vibrations of the atoms that the zero-point terms cover, with those under 50 cm⁻¹ raised to that. The spread is that of the methods with dispersion. It isn't the whole error, since tunnelling, other paths, anharmonic motion and the other atoms' entropy are left out. None is given where a barrier is too low for the theory, or from a molecule that the method binds by under 3kT. They haven't been checked against measurements, and aren't rates of growth or etching.", "tables": [{"of": "From the gas over the saddle. It's for a free site and an ideal gas at 1 Torr, and holds while adsorbed molecules mostly desorb again. None is given where they would mostly fill the site. That saddle is only a later part's, and an earlier one may lie higher.", "rates": [{"celsius": 250, "log10_per_second": {"r²SCAN+rVV10": null, "HSE06-D3(BJ)": null, "rev-vdW-DF2": -8.9, "RPBE": -13.3, "ωB97M-V on a cluster": -10.9}}, {"celsius": 600, "log10_per_second": {"r²SCAN+rVV10": -5.1, "HSE06-D3(BJ)": -5.4, "rev-vdW-DF2": -4.5, "RPBE": -7.1, "ωB97M-V on a cluster": -5.7}, "spread_in_decades": 1.2}]}, {"of": "From the adsorbed complex over the saddle. The molecule can desorb instead, so this doesn't rank gases by how readily they react. That saddle is only a later part's, and an earlier one may lie higher. ", "rates": [{"celsius": 25, "log10_per_second": {"r²SCAN+rVV10": -27.5, "HSE06-D3(BJ)": -28.8, "rev-vdW-DF2": -24.8, "RPBE": -23.7, "ωB97M-V on a cluster": -28.1}, "spread_in_decades": 4.0}, {"celsius": 250, "log10_per_second": {"r²SCAN+rVV10": -10.4, "HSE06-D3(BJ)": -11.2, "rev-vdW-DF2": -8.9, "RPBE": -8.3, "ωB97M-V on a cluster": -10.7}, "spread_in_decades": 2.3}, {"celsius": 600, "log10_per_second": {"r²SCAN+rVV10": -1.3, "HSE06-D3(BJ)": -1.8, "rev-vdW-DF2": -0.4, "RPBE": 0.0, "ωB97M-V on a cluster": -1.5}, "spread_in_decades": 1.4}]}, {"of": "Backwards from the path's end over the saddle. That saddle is only a later part's, and an earlier one may lie higher. ", "rates": [{"celsius": 25, "log10_per_second": {"r²SCAN+rVV10": -13.8, "HSE06-D3(BJ)": -15.9, "rev-vdW-DF2": -10.8, "RPBE": -11.9, "ωB97M-V on a cluster": -15.3}, "spread_in_decades": 5.1}, {"celsius": 250, "log10_per_second": {"r²SCAN+rVV10": -2.6, "HSE06-D3(BJ)": -3.8, "rev-vdW-DF2": -0.9, "RPBE": -1.5, "ωB97M-V on a cluster": -3.5}, "spread_in_decades": 2.9}, {"celsius": 600, "log10_per_second": {"r²SCAN+rVV10": 3.4, "HSE06-D3(BJ)": 2.6, "rev-vdW-DF2": 4.4, "RPBE": 4.0, "ωB97M-V on a cluster": 2.8}, "spread_in_decades": 1.8}]}]}, "notes": ["In the adsorbed complex a proton is already shared or has passed to a base, and no other bond has changed. That is the lowest state found before the highest saddle."], "states": {"about": "All of these are r²SCAN+rVV10's, unless a key names another method. An atom's number is its place in the cell, and a bonded neighbour is any atom within about 1.3 times the sum of the covalent radii, which at a saddle can be a mere contact. Energies count from the surface before the step, with any arriving gas far away. An imaginary wavenumber is from DFT's curvature along a direction that the optimiser's model gave, so its size is roughly a lower limit. Stiff vibrations are the harmonic ones above 1300 cm⁻¹, of the atoms around the reacting bonds alone. A slab's gap and edges are those of the whole thin slab at its k-points, surface states and underside included, so they aren't the material's own. Where a molecule has no bound empty level, its LUMO is a state of its box. The dipole is the whole cell's, and is positive where its positive end is on top. Bader's charges are from VASP's smooth valence density, in basins that critic2 found, and in tests lay up to 0.23 e from those of our DFT code (about 6% of Si's, and 10% of H's). ", "in_order": [{"state": "the surface before the step", "is": "a minimum", "lengths_Å": {"Si79–N67": 1.72}, "bonded_neighbours_Å": {"N67": "Si79 1.72, Si80 1.74, Si49 1.76", "Si79": "F119 1.59, F118 1.61, N69 1.72, N67 1.72"}, "bader_charges_e": {"N67": -2.31, "Si79": 3.17}, "gap_eV": {"r²SCAN+rVV10": 4.1, "HSE06-D3(BJ)": 4.73}, "band_edges_from_the_vacuum_eV": {"r²SCAN+rVV10": {"highest_filled": -4.94, "lowest_empty": -0.83}, "HSE06-D3(BJ)": {"highest_filled": -5.59, "lowest_empty": -0.86}}, "dipole_e_Å": 0.46}, {"state": "the arriving gas", "is": "a molecule of HCl", "lengths_Å": {"Cl121–H122": 1.28}, "stiff_vibrations_per_cm": [2979], "bonded_neighbours_Å": {"Cl121": "H122 1.28", "H122": "Cl121 1.28"}, "bader_charges_e": {"Cl121": -0.3, "H122": 0.3}, "homo_lumo_gap_eV": {"r²SCAN+rVV10": 7.79, "HSE06-D3(BJ)": 8.3}}, {"state": "the adsorbed complex", "is": "a minimum off the path, the lowest that was found before the step's heavy atoms react, which may lie at another site", "energy_eV": -1.26, "lengths_Å": {"Cl121–H122": 3.3, "H122–N104": 1.04, "Cl121–H114": 1.96}, "stiff_vibrations_per_cm": [2914], "bonded_neighbours_Å": {"N104": "H111 1.02, H122 1.04, H114 1.08, Si81 1.82", "H114": "N104 1.08", "Cl121": "none", "H122": "N104 1.04"}, "bader_charges_e": {"N104": -1.61, "H114": 0.54, "Cl121": -0.79, "H122": 0.53, "sum over the atoms from the gas": -0.26}, "gap_eV": {"r²SCAN+rVV10": 4.19, "HSE06-D3(BJ)": 4.82}, "dipole_e_Å": 0.09, "other_bonds_since_the_reactants": "N104–H122 formed"}, {"state": "the path's start", "is": "a minimum", "energy_eV": 0.07, "lengths_Å": {"Si79–Cl121": 3.75, "N67–H122": 1.11, "Cl121–H122": 1.94, "Si79–N67": 1.81}}, {"state": "the saddle", "is": "a saddle", "energy_eV": 1.11, "lengths_Å": {"Si79–Cl121": 2.26, "N67–H122": 1.04, "Cl121–H122": 2.09, "Si79–N67": 2.21}, "angles_deg": {"H122–Cl121–Si79": 66, "N67–Si79–Cl121": 79, "Cl121–H122–N67": 129, "Si79–N67–H122": 85}, "stiff_vibrations_per_cm": [3180], "bonded_neighbours_Å": {"N67": "H122 1.04, Si49 1.82, Si80 1.82, Si79 2.21", "Si79": "F119 1.59, F118 1.62, N69 1.78, N67 2.21, Cl121 2.26", "Cl121": "Si79 2.26", "H122": "N67 1.04"}, "bader_charges_e": {"N67": -1.98, "Si79": 3.06, "Cl121": -0.72, "H122": 0.46, "sum over the atoms from the gas": -0.26}, "gap_eV": {"r²SCAN+rVV10": 3.37, "HSE06-D3(BJ)": 4.28}, "dipole_e_Å": 0.24}, {"state": "the path's end", "is": "a minimum", "energy_eV": -0.43, "lengths_Å": {"Si79–Cl121": 2.19, "N67–H122": 1.01, "Cl121–H122": 2.52, "Si79–N67": 3.63}, "stiff_vibrations_per_cm": [3505], "bonded_neighbours_Å": {"N67": "H122 1.01, Si80 1.70, Si49 1.72", "Si79": "F118 1.62, F119 1.63, N69 1.78, N104 1.91, Cl121 2.19", "Cl121": "Si79 2.19", "H122": "N67 1.01"}, "bader_charges_e": {"N67": -2.0, "Si79": 3.15, "Cl121": -0.75, "H122": 0.45, "sum over the atoms from the gas": -0.31}, "gap_eV": {"r²SCAN+rVV10": 4.04, "HSE06-D3(BJ)": 4.67}, "dipole_e_Å": 0.39, "other_bonds_since_the_reactants": "Si79–N104 formed"}]}, "structures": {"about": "Positions in Å of the reacting groups and the atoms that hold them, with the vacuum along +z. The minima and saddles are r²SCAN+rVV10's. The slab is periodic in its plane, so two bonded atoms may be printed a cell apart.", "the path's start": "Si49 3.97 10.02 11.31; N67 3.21 9.08 12.75; N69 0.87 10.85 12.49; Si79 1.85 9.96 13.55; Si80 3.52 7.26 12.93; N104 -0.85 10.99 14.62; F118 2.60 10.98 14.51; F119 1.13 8.97 14.55; Cl121 5.27 9.40 14.99; H122 3.98 9.28 13.54", "the saddle": "Si49 3.95 10.02 11.30; N67 3.22 9.10 12.69; N69 0.92 10.87 12.58; Si79 1.94 10.39 13.96; Si80 3.50 7.32 12.90; N104 -1.01 10.88 14.61; F118 1.66 11.74 14.81; F119 1.23 9.19 14.71; Cl121 3.84 10.35 15.18; H122 3.96 9.31 13.37", "the path's end": "Si49 3.89 9.93 11.31; N67 3.14 8.90 12.46; N69 0.84 11.06 12.70; Si79 1.00 11.04 14.46; Si80 3.53 7.30 12.88; N104 -0.89 10.84 14.49; F118 0.77 12.50 15.14; F119 1.09 9.55 15.10; Cl121 3.13 11.24 14.95; H122 2.79 9.40 13.27"}, "notes_on_the_results": {"doubts": ["The path's start lies 1.33 eV above the adsorbed complex. No path up to it was converged, so a higher saddle may lie there.", "At the path's start Cl121–H122 parted already. No saddle was located for that, and one may lie higher."]}, "run_times": ["search for the lowest product with the learned potential PET-MAD and D3(BJ), 2 runs (120 to 122 atoms): 438 to 518 s each on 16 vCPUs (AMD EPYC, Intel Xeon).", "relaxations with the learned potential PET-MAD and D3(BJ) (120 atoms): 278 s on 8 vCPUs (Intel Xeon).", "search for the step's paths with the learned potential PET-MAD and D3(BJ) (122 atoms): 2,493 s on 16 vCPUs (AMD EPYC).", "starts for a second search with the learned potential PET-MAD and D3(BJ) (122 atoms): 370 s on 8 vCPUs (AMD EPYC).", "searches for saddles and their ends with a learned potential, and not DFT (122 atoms): 41 s on one shared H100.", "single points on a second search's paths with the learned potential PET-MAD and D3(BJ) (122 atoms): 92 s on 4 vCPUs (Intel Xeon).", "first guesses at the step's saddles with the learned potential PET-MAD and D3(BJ) (122 atoms): 282 s on 16 vCPUs (AMD EPYC).", "relaxations with a learned potential, and not DFT (122 atoms): 54 s on one shared H100.", "checks of the proposed structures with the learned potential PET-MAD and D3(BJ) (122 atoms): 65 s on 8 vCPUs (AMD EPYC).", "search for adsorbed complexes with the learned potential PET-MAD and D3(BJ), 2 runs (122 atoms): 626 to 1,509 s each on 16 vCPUs (AMD EPYC, Intel Xeon).", "single points of a molecule or a capped cluster in HSE06-D3(BJ), ωB97M-V, r²SCAN+rVV10, in a triple-zeta basis, in PySCF, 4 runs (24 to 26 atoms): 135 to 212 s each on 16 vCPUs (AMD EPYC).", "single points of a molecule or a capped cluster in HSE06-D3(BJ), ωB97M-V, r²SCAN+rVV10, in a triple-zeta basis, in PySCF (2 atoms): 6 s on 8 vCPUs (AMD EPYC)."]}